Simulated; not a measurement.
{"formula": "VMo11", "space_group": "Immm", "property": "optical response and colour of a metal", "method": {"name": "r²SCAN", "program": "dft", "known_error": "In our tests on 21 metals, its reflectance near 633 nm missed the measured one by 4 percentage points in the median, but by 19 to 28 in copper, TiN and AuAl₂, and in an earlier test by 38 in VN."}, "notes": ["The spectrum is that of independent particles, without local fields or spin–orbit coupling. The free electrons' damping isn't calculated, but taken as 0.1 eV. The transitions between bands are smeared by 0.1 eV, and their lifetimes, which would smooth peaks and dips, are left out.", "A reflectance is a flat surface's at normal incidence, and the colour is that of its mirror reflection in daylight. They and ε are means over polarisations. The film is free-standing and has that mean ε, and the sunlight is AM1.5G. The sphere is far smaller than the wavelength, and a value for a range is a mean over photon energy.", "The lowest plasmon is taken as the first energy at which ε₁ rises through zero with an ε₂ under 2, or under 5 if that zero is sharp. The strongest peak of energy loss can lie far higher. Over 8 eV ε₁ often grazes zero, so the plasmon can be many eV wide, and another zero could have counted. Its energy hasn't been tested against measurement."], "values": {"unscreened_plasma_energy_of_free_electrons_eV": 7.27, "least_unscreened_plasma_energy_over_polarisations_eV": 6.98, "polarisation_of_plasmon_and_onset": "none, as they are those of the mean ε", "lowest_plasmon_eV": 11.17, "interband_onset_eV": null, "reflectance_percent": {"450 nm": 59, "550 nm": 59, "633 nm": 61, "650 nm": 61}, "permittivity_at_633_nm": {"ε1": -0.77, "ε2": 31}, "interband_ε2": {"0.5 eV": 25, "0.75 eV": 20, "1 eV": 24, "1.25 eV": 26, "1.5 eV": 31, "2 eV": 30, "3 eV": 24, "5 eV": 18}, "plasmonic_quality_−ε1/ε2_at_633_nm": 0.02, "colour_CIELAB": {"L*": 81, "a*": 0, "b*": 1, "C*": 1}, "sunlight_absorbed_by_an_opaque_piece_percent": 34, "daylight_through_a_10_nm_film_percent": 14, "width_of_hyperbolic_range_eV": 0.0, "absorption_of_a_small_sphere_in_water_um2_per_um3": {"400 to 700 nm": 9.2, "700 to 1350 nm": 4.1}, "mean_interband_ε2_from_800_to_2500_nm": 24}, "structure": {"cell": {"a": 4.436, "b": 6.277, "c": 13.305}, "sites": [["V", "2a", 0, 0, 0], ["Mo", "2d", 0.5, 0, 0.5], ["Mo", "4h", 0, 0.2521, 0.5], ["Mo", "4i", 0, 0, 0.3333], ["Mo", "4j", 0.5, 0, 0.1656], ["Mo", "8l", 0, 0.2488, 0.1658]], "relaxed_in": "r²SCAN", "starting_structure": "a guess, made by putting other elements into another crystal's structure, and relaxing or resizing it with learned potentials"}, "ground_state": {"method": "r²SCAN", "program": "dft", "energy_above_hull_meV_per_atom": 0, "magnetic_order": "none"}, "notes_on_the_results": {"notes": ["The free electrons' plasma energy is 7.27 eV (7.4 along a, 7.4 along b and 7.0 along c). The mean ε₁ first rises through zero at 1.52 eV, but with an ε₂ of 32 that is too damped to count as a plasmon. The lowest zero that is sharp, or has little loss, is the plasmon at 11.17 eV.", "Up to 8 eV, the mean ε₂ of the transitions between bands has local peaks of 33 at 1.7 eV, 29 at 4.4 eV and 5.2 at 7.8 eV. It is already over 1 at 0.3 eV, the lowest energy that is looked at, so no onset is given. A clear window, in which it stays under 1 just above the plasmon, is looked for only where the plasmon lies under 5 eV.", "The absorption of a small sphere of it in water has no strong, clear peak between 0.5 and 5 eV, but rises to 21 μm² per μm³ by 5 eV. The sphere's plasmon needs ε₁ near −3.5 and a small ε₂.", "From 1.46 eV to 1.71 eV, ε₁ is negative for one polarisation and positive for another, and that is the widest of several such stretches. But to count as hyperbolic it has to be larger in size than ε₂ in both, and no such range is 0.05 eV wide. Within that stretch it comes nearest at 1.51 eV, where ε is −1.1 + 32i along a, 0.93 + 33i along b and −0.19 + 32i along c."]}, "run_times": {"this_property": ["r²SCAN single point with independent-particle optics (12 atoms, 320 k-points, 160-point k-mesh for the optics, 201 bands, k·p interpolation between the k-points): 3.5 min on 4 vCPUs (AMD EPYC)."]}}